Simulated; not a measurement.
{"material": "amorphous Sb₂₈Ga₁₀Te₆₂", "family": "selector and phase-change alloys", "design": {"base": "Te", "second": "Sb", "second_percent": 28, "third": "Ga", "third_percent": 10, "fourth": null, "fourth_percent": 0}, "nominal_atomic_percent": {"Ga": 10.0, "Sb": 28.0, "Te": 62.0}, "method": "One cell of this glass, which learned potentials quenched from the melt and DFT then relaxed. One cell's values scatter about the glass's. The melts were cooled under a load, which was chosen to bring six trial glasses near their measured densities. So fast a quench leaves more disorder than a real glass has, and the composition may really crystallise or unmix. The cells were relaxed in r²SCAN+rVV10 at one k-point, without spin, first by VASP and then more tightly by our DFT code, which moved this cell's atoms by up to 0.76 Å. The density, the neighbours, the spectrum and HSE06's levels are our DFT code's, of the cells as it left them. The moduli, the formation energy and any dielectric constant are VASP's, of the cells as VASP had left them. A cell counts as relaxed if no force is over 0.15 eV/Å. A learned potential proposes how the ions follow a strain or a field, and directions in which it slides are pinned. That can leave one cell's modulus a fifth too high. The moduli are Voigt's averages, an upper bound. Neighbours are counted within 0.4 Å of the sum of their covalent radii but not across four-membered rings, and their means are over the atoms. The mean bond length averages each kind of bond's median. The formation energy is from the elements' crystals and molecules, whose runs had their own cutoff and k-meshes, with no correction. The electrons' responses are plain r²SCAN's. The spectrum is our DFT code's, of independent electrons on a 2×2×2 mesh, with the empty bands raised by HSE06's shift. Tauc's line is fitted where α is 100,000 to 400,000 per cm. The index is at 1550 nm, from that spectrum alone. The index leaves out the defects' absorption, below the Tauc gap or under 0.25 eV in r²SCAN. From that cut up to the foot of the range of Tauc's fit, or to 0.2 eV above the cut if that is higher, ε₂ is capped by a curve of Tauc's form, (1 − cut/E)², which is scaled to meet the spectrum there, so that ε₂ falls to zero with no step. That shape is a choice. The cut, and the share of ε₂ that the cap keeps, are the whole glass's. A nearly gapless cell's index can be a fifth from the others'. In plain r²SCAN this cell's gap is 0.69 eV at Γ, but 0.58 eV on the spectrum's mesh, so a gap at Γ overstates its band gap.", "check_against_measurements": {"summary": "Against measurements on chalcogenide films and glasses, this method's mean error, and its root-mean-square error in a change, were: density 3% low and 4% (32 cases, and 1 with no value); Young's modulus 14% low and 20% (32 cases); index 7% high and 11% (18 cases); dielectric constant κ 4% high and 24% (8 cases, and 2 with no value); Tauc gap 22% low and 29% (27 cases). Over amorphous materials of all sorts, they were 1% high and 2% for 50 bond lengths, and 1% high and 13% for 53 coordination numbers. Between like materials the Tauc gap did no better than predicting no change. There were too few cases to judge dielectric constant κ. No formation energy or thermal conductivity was compared. The check didn't have the cap on the spectrum, or our DFT code's relaxation, spectra and levels, so the errors with those are untested.", "properties": {"density": {"bar": "met", "least_change_taken_as_resolved": "10%"}, "Young's modulus": {"bar": "missed, with an error in a change of 20%, against a bar of 13% and 44% for predicting no change", "least_change_taken_as_resolved": "22%"}, "refractive index": {"bar": "missed, with an error in a change of 11%, against a bar of 3.5% and 22% for predicting no change", "least_change_taken_as_resolved": "13%"}, "mean bond length": {"bar": "missed, with an error in a change of 2.7% among films, against a bar of 2% and 22% for predicting no change", "least_change_taken_as_resolved": "4%"}, "mean coordination number": {"bar": "missed, with an error in a change of 13% (15% among films), against a bar of 10% and 69% for predicting no change", "least_change_taken_as_resolved": "17%"}}, "failed": {"Tauc gap, between like materials": "an error in a change of 29%, against a bar of 9% and 24% for predicting no change"}}, "atoms_in_the_cell": {"Ga": 10, "Sb": 28, "Te": 62}, "density_g_per_cm3": 5.721, "youngs_modulus_gpa": null, "mean_coordination": 2.66, "mean_bond_length_angstrom": 2.797, "formation_energy_ev_per_atom": -0.061, "refractive_index": 4.412, "tauc_gap_ev": 0.734, "bulk_modulus_gpa": null, "shear_modulus_gpa": null, "hse06_gap_between_levels_at_gamma_ev": 0.965, "failures": ["It gave no response to a field. As VASP had left it, its gap in r²SCAN is under 0.25 eV, which is too narrow for a finite field."], "structure_from_the_learned_potential": {"cubic_cell_side_angstrom": 15.023, "positions_angstrom": {"Ga": [[8.843, 6.093, 2.085], [5.689, 10.958, 9.301], [9.619, 7.306, 13.046], [12.232, 10.341, 3.084], [4.369, 1.746, 13.124], [8.549, 2.093, 5.824], [4.058, 14.571, 9.919], [1.386, 3.362, 0.52], [9.954, 0.578, 9.281], [11.442, 3.72, 3.765]], "Sb": [[14.886, 3.058, 3.628], [1.608, 11.494, 4.161], [2.958, 8.686, 7.471], [13.418, 9.565, 14.03], [3.742, 0.762, 3.234], [7.766, 9.283, 3.658], [12.539, 1.979, 12.133], [0.401, 5.405, 7.744], [7.629, 4.07, 12.935], [13.086, 6.337, 11.178], [4.721, 13.08, 6.432], [14.31, 6.442, 1.703], [2.889, 2.223, 6.817], [5.65, 4.993, 14.989], [3.912, 6.269, 5.99], [9.344, 11.29, 13.835], [2.846, 12.334, 13.685], [10.272, 14.233, 1.488], [10.904, 11.237, 6.422], [8.883, 5.959, 8.65], [0.282, 10.478, 6.552], [14.391, 13.019, 7.577], [10.61, 13.396, 12.306], [12.132, 3.372, 8.403], [6.326, 12.458, 2.473], [2.665, 7.321, 14.561], [14.747, 11.038, 11.722], [6.939, 9.091, 6.49]], "Te": [[2.059, 1.163, 9.743], [3.745, 13.239, 1.708], [7.726, 13.738, 0.347], [12.524, 0.312, 9.855], [0.689, 14.046, 11.163], [2.396, 10.202, 11.842], [8.382, 14.178, 10.798], [9.873, 3.097, 10.097], [13.859, 12.482, 3.086], [12.593, 1.415, 3.621], [9.691, 7.37, 4.199], [14.995, 7.1, 13.743], [11.35, 5.376, 13.219], [6.549, 5.029, 2.903], [2.005, 3.071, 12.982], [12.264, 11.857, 9.05], [12.826, 9.305, 5.603], [9.216, 8.752, 8.171], [2.539, 5.408, 1.685], [1.199, 9.019, 2.591], [6.929, 11.334, 11.556], [6.414, 2.868, 7.245], [4.756, 10.618, 14.961], [10.295, 0.675, 13.984], [0.063, 2.482, 6.547], [12.526, 13.487, 5.441], [9.888, 11.519, 3.549], [10.176, 4.111, 6.066], [6.012, 0.017, 8.264], [4.15, 10.27, 5.125], [10.045, 3.838, 1.564], [5.797, 2.839, 11.215], [1.06, 7.042, 5.398], [3.594, 5.451, 12.602], [12.011, 8.282, 1.395], [6.805, 5.684, 6.568], [3.319, 12.188, 8.878], [5.276, 7.483, 3.313], [8.178, 1.701, 3.181], [1.285, 1.019, 1.752], [0.464, 10.864, 0.614], [11.732, 12.038, 0.206], [9.67, 14.969, 6.795], [3.42, 3.556, 4.365], [13.209, 5.563, 4.323], [14.736, 0.469, 13.316], [5.23, 8.426, 9.208], [4.784, 14.225, 12.475], [6.663, 14.526, 4.374], [1.251, 7.466, 9.769], [7.303, 11.78, 7.371], [8.088, 7.657, 0.132], [5.629, 9.173, 12.762], [7.65, 6.474, 11.364], [2.222, 14.486, 5.373], [14.138, 9.362, 9.54], [3.106, 4.72, 8.421], [14.298, 3.831, 10.551], [12.028, 6.278, 8.49], [13.817, 3.775, 0.61], [5.376, 2.197, 0.445], [10.794, 9.428, 12.058]]}}, "structure_relaxed_by_dft": {"cubic_cell_side_angstrom": 15.166, "positions_angstrom": {"Ga": [[8.765, 6.147, 2.099], [5.906, 11.105, 9.341], [9.414, 7.383, 13.216], [12.363, 10.719, 3.209], [4.364, 1.579, 13.384], [8.787, 2.473, 5.706], [3.91, 14.505, 10.11], [1.094, 3.016, 0.389], [9.858, 0.685, 9.135], [11.607, 3.823, 3.753]], "Sb": [[15.104, 2.94, 3.872], [1.803, 11.76, 4.206], [3.45, 8.758, 7.416], [13.79, 9.355, 14.116], [3.635, 0.64, 3.206], [8.237, 9.837, 3.405], [12.485, 2.062, 12.318], [0.585, 5.562, 7.842], [7.621, 3.901, 13.395], [13.134, 6.422, 11.389], [4.866, 13.326, 6.591], [14.391, 6.201, 1.373], [2.801, 2.177, 6.963], [5.608, 4.844, 0.15], [4.204, 6.35, 5.972], [9.435, 11.402, 13.803], [2.763, 12.283, 13.903], [10.447, 14.347, 1.227], [11.147, 11.304, 6.769], [9.031, 6.12, 9.48], [0.458, 10.622, 6.567], [14.651, 13.083, 7.693], [10.602, 13.495, 12.16], [12.202, 3.587, 8.484], [6.467, 12.78, 2.789], [2.688, 7.345, 0.131], [14.819, 10.971, 11.867], [7.337, 9.51, 6.202]], "Te": [[1.831, 0.898, 9.936], [3.907, 13.23, 1.716], [7.771, 13.869, 0.503], [12.406, 0.556, 9.901], [0.35, 14.221, 11.371], [2.378, 10.285, 11.96], [8.398, 14.282, 10.593], [9.8, 3.349, 10.046], [14.027, 12.759, 3.149], [12.689, 1.522, 3.438], [10.199, 7.71, 3.809], [0.42, 7.205, 13.586], [11.203, 5.481, 13.268], [6.672, 5.114, 3.288], [2.08, 3.006, 13.084], [12.545, 11.879, 9.219], [13.153, 9.554, 5.612], [9.762, 8.827, 7.478], [1.955, 5.135, 1.813], [1.127, 8.793, 2.378], [6.878, 11.496, 11.716], [6.713, 3.144, 7.223], [4.794, 10.692, 15.094], [10.126, 0.579, 13.854], [15.107, 2.309, 6.651], [12.954, 13.837, 5.527], [10.074, 11.959, 3.792], [10.341, 4.566, 5.898], [5.658, 0.253, 8.422], [4.301, 10.478, 5.095], [10.092, 3.95, 1.593], [5.984, 2.577, 11.57], [1.422, 6.758, 5.363], [3.619, 5.337, 13.084], [11.786, 8.667, 1.645], [7.192, 5.839, 7.329], [3.446, 12.148, 8.926], [5.246, 7.537, 3.483], [8.351, 1.972, 3.099], [1.123, 0.755, 1.74], [0.409, 10.821, 0.622], [11.848, 12.161, 0.035], [9.875, 0.27, 6.617], [3.384, 3.282, 4.468], [13.541, 5.593, 4.062], [14.587, 0.514, 13.51], [5.668, 8.561, 9.166], [4.664, 14.22, 12.657], [6.541, 15.025, 4.483], [1.483, 7.472, 9.784], [7.504, 12.066, 7.43], [7.918, 7.691, 0.198], [5.574, 9.298, 12.806], [7.322, 6.277, 11.833], [2.119, 14.351, 5.421], [14.422, 9.313, 9.656], [3.128, 4.561, 8.572], [14.275, 3.903, 10.705], [12.232, 6.467, 8.662], [13.764, 3.637, 0.112], [5.224, 2.052, 0.647], [10.639, 9.433, 12.116]]}}, "structure_as_vasp_had_left_it": {"cubic_cell_side_angstrom": 15.141, "positions_angstrom": {"Ga": [[8.882, 6.048, 2.097], [5.813, 11.061, 9.386], [9.605, 7.313, 13.115], [12.441, 10.434, 3.209], [4.371, 1.731, 13.272], [8.599, 2.194, 5.836], [4.09, 14.624, 10.052], [1.304, 3.336, 0.492], [9.999, 0.558, 9.296], [11.548, 3.661, 3.834]], "Sb": [[15.064, 3.085, 3.714], [1.73, 11.724, 4.182], [3.184, 8.727, 7.376], [13.559, 9.652, 14.192], [3.674, 0.713, 3.214], [8.114, 9.466, 3.601], [12.544, 2.026, 12.169], [0.429, 5.623, 7.704], [7.661, 4.008, 13.025], [13.17, 6.329, 11.293], [4.851, 13.255, 6.565], [14.46, 6.508, 1.733], [2.881, 2.304, 6.887], [5.734, 5.006, 15.079], [4.047, 6.37, 5.885], [9.337, 11.335, 13.937], [2.826, 12.396, 13.782], [10.339, 14.383, 1.376], [11.192, 11.287, 6.636], [8.883, 6.037, 8.859], [0.437, 10.672, 6.62], [14.632, 13.23, 7.579], [10.624, 13.395, 12.328], [12.098, 3.435, 8.422], [6.366, 12.61, 2.685], [2.668, 7.342, 14.84], [14.807, 11.094, 11.764], [7.139, 9.276, 6.475]], "Te": [[2.051, 1.074, 9.851], [3.81, 13.257, 1.692], [7.725, 13.822, 0.488], [12.557, 0.267, 9.976], [0.714, 14.258, 11.363], [2.358, 10.286, 11.885], [8.449, 14.138, 10.725], [9.851, 3.088, 10.144], [13.994, 12.587, 3.083], [12.779, 1.408, 3.596], [10.063, 7.471, 4.013], [0.01, 7.212, 13.855], [11.301, 5.357, 13.224], [6.602, 5.108, 3.02], [2.006, 3.105, 13.069], [12.535, 12.03, 9.144], [13.16, 9.412, 5.682], [9.387, 8.804, 8.133], [2.468, 5.366, 1.735], [1.243, 9.157, 2.481], [6.876, 11.371, 11.74], [6.45, 2.958, 7.269], [4.734, 10.719, 15.07], [10.211, 0.57, 13.974], [0.046, 2.516, 6.603], [12.676, 13.586, 5.493], [10.095, 11.6, 3.729], [10.199, 4.273, 6.024], [5.982, 0.104, 8.392], [4.238, 10.381, 5.137], [10.095, 3.771, 1.648], [5.799, 2.779, 11.325], [1.145, 7.079, 5.33], [3.578, 5.458, 12.805], [12.061, 8.428, 1.489], [6.89, 5.733, 6.735], [3.42, 12.251, 8.959], [5.339, 7.597, 3.382], [8.275, 1.776, 3.177], [1.231, 0.957, 1.663], [0.436, 11.061, 0.632], [11.712, 12.048, 0.266], [9.76, 0.051, 6.774], [3.424, 3.414, 4.362], [13.321, 5.537, 4.316], [14.755, 0.56, 13.438], [5.423, 8.529, 9.152], [4.79, 14.32, 12.613], [6.57, 14.79, 4.46], [1.194, 7.457, 9.869], [7.457, 11.905, 7.458], [8.125, 7.601, 0.132], [5.545, 9.188, 12.873], [7.542, 6.458, 11.518], [2.2, 14.506, 5.422], [14.201, 9.384, 9.635], [3.071, 4.83, 8.418], [14.304, 3.81, 10.614], [12.052, 6.308, 8.637], [13.882, 3.861, 0.602], [5.345, 2.217, 0.496], [10.809, 9.485, 12.234]]}}, "notes_on_the_results": {"why_null": "Values of youngs_modulus_gpa, bulk_modulus_gpa and shear_modulus_gpa that aren't known to be sound are left out."}, "run_times": ["melt and quench on a learned NEP in LAMMPS, and an anneal on PET-MAD-S 1.6, 6 runs (100 atoms): 923 to 1,174 s each on 4 vCPUs (AMD EPYC).", "r²SCAN+rVV10 relaxation in our DFT code, 6 runs (100 atoms): 185 to 520 s each on 8 vCPUs (Intel Xeon).", "r²SCAN optical spectrum and HSE06 levels in our DFT code, 6 runs (100 atoms): 130 to 222 s each on 16 vCPUs (AMD EPYC, Intel Xeon)."]}